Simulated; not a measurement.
{"formula": "Ti5Mo4In", "space_group": "P4/mmm", "property": "orbital make-up of the electronic states", "method": {"name": "r²SCAN, with Löwdin's projections of the states", "program": "our DFT code", "known_error": "In our tests on 61 crystals, our DFT code and VASP agreed within 0.05 eV on a centre and 1 point on a share nine times in ten, but another choice of orbitals often changes a share by 10 to 60% of itself, and typically moves a centre by 0.1 eV, or by 0.3 for an early metal's d and 0.7 for a metal's p."}, "notes": ["Our DFT code projects the states on free atoms' orbitals, made orthogonal by Löwdin's method, and our own script averages over energy, so counts and shares are approximate.", "A shell's centre is the mean energy of the middle 80% of its filled states, over all its element's atoms, and its marks are the means around their 10% and 90% points. Its count includes its share of the bonds, so a formally empty shell has one too.", "Energies are from the Fermi level, and states are counted down to −17 eV. A shell may have gaps between its marks, so its centre is a mean and needn't be a level. Weight in a distant band can pull a mark far out, and the centre too.", "Densities of states are of both spins, and are converged to about 5%, except beside narrow peaks and in dips. Those at the Fermi level are averaged over about 0.1 eV, so beside a steep edge they take in its tail.", "The rest of the states lies in shells that aren't named, such as most elements' outer s, or in no orbital, as between the atoms. Most metals' empty p shells aren't projected on, so their neighbours' counts and shares take in part of that weight.", "These states are calculated without spin–orbit coupling, which would split In 5p."], "structure": {"cell": {"a": 3.223, "c": 15.822}, "sites": [["Ti", "1a", 0, 0, 0], ["Ti", "2g", 0, 0, 0.1954], ["Ti", "2g", 0, 0, 0.3802], ["Mo", "2h", 0.5, 0.5, 0.0961], ["Mo", "2h", 0.5, 0.5, 0.2946], ["In", "1d", 0.5, 0.5, 0.5]], "relaxed_in": "r²SCAN", "starting_structure": "a calculated one from the Alexandria database"}, "values": {"filled_shells": {"Ti 3d": {"electrons_per_atom": 2.8, "centre_eV": -1.45, "lower_mark_eV": -3.1, "upper_mark_eV": -0.2}, "Mo 4d": {"electrons_per_atom": 5.5, "centre_eV": -1.7, "lower_mark_eV": -3.2, "upper_mark_eV": -0.4}, "In 5s": {"electrons_per_atom": 1.1, "centre_eV": -6.09, "lower_mark_eV": -8.4, "upper_mark_eV": -2.6}, "In 5p": {"electrons_per_atom": 2.5, "centre_eV": -2.74, "lower_mark_eV": -6.4, "upper_mark_eV": -0.5}}, "states_at_the_fermi_level_per_eV_per_atom": 1.26, "mean_states_per_eV_per_atom_in_ranges_from_the_fermi_level": {"−1.5 to 0 eV": 1.35, "−0.3 to 0 eV": 1.45, "0 to 0.3 eV": 1.0, "0 to 1.5 eV": 0.71}, "shares_at_the_fermi_level_percent": {"Ti 3d": 43, "Mo 4d": 40, "In 5p": 3, "the rest": 14}, "states_at_the_fermi_level_per_eV_per_atom_of_its_element": {"Ti 3d": 1.1, "Mo 4d": 1.25, "In 5s": 0.029, "In 5p": 0.35}}, "ground_state": {"method": "r²SCAN", "program": "our DFT code", "energy_above_hull_meV_per_atom": 79, "magnetic_order": "none"}, "notes_on_the_results": {"notes": ["Within 1.5 eV of the Fermi level the density of states, per eV and atom and averaged over about 0.1 eV, is highest (1.51) at −0.15 eV. Within 1.5 eV of the Fermi level it is lowest (0.49) at +0.85 eV."]}, "run_times": {"this_property": ["Our DFT code, r²SCAN single point with density of states (10 atoms, 363 k-points, 2,000-point k-mesh for the density of states): 24 s on 16 vCPUs (Intel Xeon)."]}}